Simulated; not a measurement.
{"formula": "Sc5Se6", "space_group": "C2/m", "property": "vacancy", "of": {"defect": "Sc vacancy", "site": ["Sc", "4h", 0, 0.1648, 0.5], "charge": 0}, "method": {"name": "r²SCAN supercell, relaxed in a fixed cell", "program": "dft", "known_error": "In 25 pure metals the vacancy's energy was 0.3 eV from the measured one on average and up to 1.1 eV off; no alloy or metallic compound was checked, and of magnetic compounds only two oxides, whose O vacancies were 0.3 and 0.9 eV too high."}, "notes": ["It is in a supercell of 55 atoms that repeats every 10.9 Å.", "In the compound the chemical potential of Sc is at most its element's, and wherever it is lower, the vacancy costs less by as much.", "An element's sites are numbered in the order in which the structure lists them."], "values": {"formation_energy_with_its_atom_put_in_its_element_eV": 1.44, "the_same_with_no_atom_moved_eV": 1.58, "element_as": "hcp Sc (space group P6_3/mmc, ferromagnetic in r²SCAN, unlike the real metal; the moments lower that metal by about 40 meV per Sc atom)", "change_of_net_moment_muB": 0.0}, "structure": {"cell": {"a": 6.651, "b": 11.497, "c": 6.654, "beta": 109.53}, "sites": [["Sc", "2a", 0, 0, 0], ["Sc", "4g", 0, 0.3354, 0], ["Sc", "4h", 0, 0.1648, 0.5], ["Se", "4i", 0.2521, 0, 0.7463], ["Se", "8j", 0.2486, 0.3341, 0.7491]], "relaxed_in": "r²SCAN", "starting_structure": "a calculated one from the Alexandria database"}, "ground_state": {"method": "r²SCAN", "program": "dft", "energy_above_hull_meV_per_atom": 0, "magnetic_order": "none"}, "notes_on_the_results": {"notes": ["Of the sites that DFT relaxed, the cheapest is Sc3.", "Relaxing moves the nearest atoms: 6 Se by 0.02 Å outwards.", "A learned potential (PET-OMat) gave DFT its first guesses, and found no other low minimum by pushing the atoms around this vacancy. Also relaxed: Sc1, 0.26 eV higher (its largest move is Sc's 0.07 Å); Sc2, 0.31 eV higher (its largest move is Sc's 0.08 Å). That comparison is only on the relaxation's coarser k-points."]}, "run_times": {"this_property": ["The learned potential PET-OMat, relaxations of a supercell with a vacancy (54 atoms, 3 defect positions): 39 s on 16 vCPUs (AMD EPYC).", "r²SCAN relaxation in a fixed cell, 4 runs (18 k-points, 4 steps): from 47 s (55 atoms) to 1.8 min (54 atoms) on 16 vCPUs (Intel Xeon), summing to 4.6 min.", "r²SCAN single point, 8 runs: from 31 s (11 atoms, 675 k-points) to 2.7 min (54 atoms, 135 k-points) on 16 vCPUs, summing to 13 min.", "r²SCAN single point (11 atoms, 90 k-points): 14 s on 4 vCPUs (Intel Xeon Platinum 8488C).", "r²SCAN single point, 3 runs (54 atoms, 18 k-points): 3 to 4 s each on one H100 GPU, summing to 11 s.", "Together these used 4.8 vCPU-hours and 11 s of an H100.", "Its runs, timed or not, include those on the perfect crystal, but not any shared ones behind its element's energy."]}}